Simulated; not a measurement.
{"material": "amorphous SiO₂/largely crystalline HfO₂ with an oxide layer of 50% Be and 50% Nb, at 10.9×10¹⁴ cations/cm²", "family": "thinner and thicker dipole layers between amorphous silica and largely crystalline hafnia", "design": {"dopant": "Nb", "codopant": "Be", "share": 50, "cations": 12}, "added_cations_1e14_per_cm2": {"Be": 5.44, "Nb": 5.44}, "method": "Learned potentials made this structure. NEP89 quenched the two films, and PET-MAD relaxed them, and then, with every mass set to 25 u, melted the middle of the stack at 5000 K, held it at 3200 K for 4.5 ps, cooled it to 1400 K in 9 ps and then to 100 K, and relaxed it. r²SCAN at 500 eV (PAW, Γ point, dipole correction) then relaxed it for up to 12 steps, towards 0.12 eV/Å. Atoms tagged 0 stayed where the potentials put them, and those tagged 2 moved as one body. The undoped stacks' and crystalline oxides' values were calculated beforehand in the DFT code, with the same PAW files. A threshold shift is the vacuum step of a blank, which is the same stack with a layer of HfO₂, less this stack's. The blank's layer has as many cations as this one. What HSE06 adds to the blank is taken from a blank with eight. No cell was tested for whether bonds still join the silica to the hafnia.", "check_against_measurements": "At this dose the method failed its check. With La, Al and Y, mean shifts from the blank were 0.37 V off, where predicting no shift gives 0.29, though the three came out in the measured order. From the stack with no layer, which wasn't the check's zero, they were 0.20 V off. The measured values were interpolated or scaled from other doses, and the other elements and quantities are unchecked at this one. No measured shift was compared for Be. No measured shift was compared for Nb.", "limits": "There is no silicon channel, gate metal or fixed charge, and the layer was put at the interface by hand. The potentials have no explicit long-range electrostatics. PET-MAD's energies favour large dipoles more than r²SCAN's do, so it probably exaggerates differences between layers. The slab's free faces can set its gap. The melt's height is fixed by an assumed volume for each oxide, which the added thickness mostly repeats.", "note": "This is one small glass. Its step scatters from glass to glass by 0.6 to 1.2 V, depending on the layer, so only the mean of many is a prediction. A state's shares are as the DFT code divides it among the atoms, and another division would give other shares.", "zero_of_the_shifts": "The blank only adds HfO₂ to HfO₂, which should shift nothing, yet its vacuum step lies 0.41 ± 0.05 V from that of the stack with no layer, for an unknown cause. So the zero of these shifts is unsure by about that much, and those from the blank were mostly more negative than the measured ones. This layer's mean shift is negative from the blank and positive from the stack with no layer, so the calculation doesn't show which way it moves a threshold.", "threshold_shift_of_all_cells_V": {"mean": -0.128, "standard_error": 0.07, "cells": 126, "mean_from_the_stack_with_no_layer": 0.292}, "r2SCAN": {"vacuum_step_hafnia_less_silica_eV": -1.468, "slab_gap_eV": 3.152, "highest_filled_state_shares": {"Si": 0.0, "O": 0.95, "Hf": 0.05, "Nb": 0.0, "Be": 0.0}, "lowest_empty_state_shares": {"Si": 0.0, "O": 0.31, "Hf": 0.06, "Nb": 0.62, "Be": 0.0}, "threshold_shift_V": -0.116, "largest_force_left_eV_per_angstrom": 0.094, "dopants": {"Be": {"effective_coordination_number": 3.51, "oxygen_bond_angstrom": 1.613, "share_of_its_oxygens_on_Si": 0.33, "share_of_its_oxygens_on_Hf": 0.61}, "Nb": {"effective_coordination_number": 4.21, "oxygen_bond_angstrom": 1.892, "share_of_its_oxygens_on_Si": 0.12, "share_of_its_oxygens_on_Hf": 0.68}}, "Si_O_Si_bridges": 44, "oxygens_on_one_Si": 9, "O_O_bonds": 0}, "structure_from_the_learned_potentials": {"cell_angstrom": [10.5, 10.5, 30.0], "elements": "Si Si O O O O O Si O O Si O O O Si O O O Si O O Si Si O O O O Si O O O O Si O Si O Si O Si O O O O O Si O Si Si Si O O Si Si O O O O O O Si O O O O O Si O Si Si O Si O O O O Hf O Hf Hf Hf O O O O O O Hf Hf Hf O O O Hf Hf Hf O O O O O Hf O O O O Hf Hf O O Hf O Hf O O O Hf Hf O O O Hf Hf O O Hf O Hf Hf O Hf O Hf O O O O O O O O O O O O O Nb O Be O Be O O O O Nb O Nb O O O O O Nb Be O Be Nb O O O O O O Nb Be Be O", "tags": "000111010100000011001001000110110001111011011111100000000101101100010110222122122112112112122112112122221111222212121212121111222122111111112222111111111111111111111111111111111", "positions_angstrom": [[7.484, 8.54, 6.364], [7.099, 0.85, 6.352], [1.597, 6.34, 6.022], [3.956, 1.758, 13.394], [4.505, 4.029, 12.082], [9.592, 0.584, 12.067], [4.735, 9.194, 9.03], [1.497, 7.881, 11.218], [6.748, 2.186, 5.486], [8.094, 9.024, 11.692], [2.865, 2.581, 6.489], [6.34, 3.605, 7.597], [8.898, 7.745, 6.411], [1.711, 3.65, 6.052], [1.023, 4.974, 6.663], [5.766, 0.5, 7.252], [2.421, 7.776, 12.557], [9.882, 2.203, 13.922], [5.43, 6.338, 6.128], [4.28, 2.982, 5.849], [7.93, 2.642, 10.363], [6.027, 9.98, 8.503], [9.657, 0.68, 8.183], [0.014, 2.799, 11.407], [5.428, 6.012, 7.743], [2.886, 7.628, 7.978], [1.308, 4.886, 8.265], [4.07, 7.698, 12.558], [1.166, 6.402, 10.602], [9.919, 5.189, 6.471], [6.787, 0.3, 9.653], [4.989, 9.028, 12.362], [6.574, 5.019, 8.379], [10.076, 2.051, 8.977], [5.82, 3.424, 6.056], [3.755, 4.538, 9.709], [6.565, 1.709, 10.423], [1.824, 3.098, 13.068], [3.664, 6.027, 15.018], [6.456, 7.503, 5.698], [2.966, 2.311, 10.846], [9.765, 4.618, 9.819], [7.07, 8.876, 7.912], [0.164, 8.748, 11.336], [4.801, 5.1, 10.837], [6.236, 5.033, 10.0], [0.444, 1.886, 12.672], [3.364, 2.872, 12.34], [9.433, 9.766, 11.074], [3.097, 2.569, 8.088], [2.08, 8.963, 5.892], [1.762, 10.338, 6.723], [2.645, 7.499, 6.374], [8.332, 1.097, 7.372], [2.472, 10.2, 8.166], [7.482, 9.965, 5.552], [10.321, 6.966, 8.422], [2.519, 8.734, 10.318], [4.007, 6.961, 5.684], [0.407, 5.706, 9.352], [2.76, 6.816, 16.184], [2.395, 1.121, 5.968], [9.468, 10.137, 9.466], [5.273, 2.375, 9.686], [0.201, 0.15, 7.052], [9.241, 6.435, 7.301], [7.943, 5.784, 7.992], [9.526, 3.023, 10.147], [3.154, 8.936, 8.9], [4.474, 6.566, 11.448], [3.744, 2.913, 9.522], [5.884, 4.93, 5.4], [5.667, 4.126, 22.584], [5.67, 7.626, 22.577], [8.195, 0.632, 22.778], [5.551, 0.18, 13.413], [8.192, 7.63, 22.775], [4.411, 0.626, 24.161], [6.936, 0.699, 20.042], [9.66, 4.128, 24.173], [2.941, 7.623, 22.768], [0.843, 0.984, 18.437], [1.538, 2.358, 20.86], [0.42, 0.639, 22.58], [2.991, 9.386, 17.905], [1.573, 5.954, 20.911], [4.412, 4.124, 24.166], [1.554, 2.297, 16.98], [0.274, 7.592, 20.305], [5.701, 2.378, 24.541], [5.809, 5.084, 18.609], [0.416, 4.126, 22.59], [9.661, 7.629, 24.162], [3.407, 8.896, 15.953], [0.98, 5.656, 17.245], [3.261, 2.372, 24.596], [8.929, 6.941, 19.947], [3.962, 3.72, 20.29], [0.452, 9.381, 24.524], [5.962, 2.183, 18.858], [1.829, 9.377, 23.057], [0.418, 7.625, 22.579], [2.945, 0.629, 22.77], [3.262, 9.374, 24.582], [5.31, 10.43, 16.579], [9.434, 0.149, 17.995], [5.845, 3.963, 20.383], [1.437, 0.629, 13.135], [8.511, 5.884, 24.594], [9.664, 0.63, 24.164], [5.671, 0.636, 22.582], [1.825, 2.376, 23.07], [7.148, 9.352, 20.886], [5.7, 9.377, 24.528], [3.02, 5.465, 18.403], [7.077, 5.878, 23.066], [0.436, 0.707, 20.45], [8.192, 4.129, 22.787], [0.077, 6.48, 15.593], [3.262, 5.879, 24.592], [6.824, 7.518, 20.181], [7.079, 9.381, 23.065], [9.568, 7.674, 13.482], [9.171, 9.047, 16.806], [6.962, 8.786, 16.599], [6.997, 2.448, 21.014], [4.409, 7.623, 24.156], [1.824, 5.873, 23.069], [8.513, 9.38, 24.593], [2.1, 4.202, 20.105], [0.451, 5.881, 24.54], [7.077, 2.38, 23.072], [0.947, 7.146, 18.546], [4.74, 7.631, 19.543], [7.396, 10.402, 18.128], [10.176, 9.429, 19.625], [6.751, 5.721, 20.962], [3.777, 10.132, 14.461], [9.017, 1.125, 19.848], [7.278, 7.468, 18.206], [8.513, 2.379, 24.6], [5.7, 5.878, 24.533], [0.453, 2.376, 24.543], [2.941, 4.125, 22.784], [1.058, 3.877, 18.406], [3.593, 9.177, 19.614], [1.392, 8.991, 15.294], [0.875, 10.496, 14.589], [5.088, 7.879, 16.797], [8.999, 0.671, 13.583], [6.67, 9.21, 14.511], [8.044, 7.282, 15.468], [9.34, 5.687, 17.481], [6.16, 1.273, 11.912], [7.663, 7.93, 13.28], [9.456, 1.819, 16.708], [4.604, 6.11, 17.722], [1.988, 9.424, 20.766], [6.897, 6.479, 12.813], [4.287, 7.301, 14.184], [3.58, 2.334, 17.163], [7.578, 1.19, 14.162], [10.087, 8.271, 15.175], [1.829, 4.056, 14.36], [1.784, 1.035, 15.478], [8.646, 6.628, 18.424], [5.336, 1.704, 17.164], [1.303, 3.942, 15.821], [4.758, 5.289, 16.003], [8.546, 4.396, 15.26], [2.875, 5.078, 14.066], [4.824, 10.45, 19.82], [6.579, 2.575, 16.113], [8.433, 2.587, 15.293], [8.904, 5.85, 15.927], [2.787, 0.865, 14.1], [9.819, 10.159, 14.507]]}, "structure_after_r2SCAN": {"cell_angstrom": [10.5, 10.5, 30.0], "elements": "Si Si O O O O O Si O O Si O O O Si O O O Si O O Si Si O O O O Si O O O O Si O Si O Si O Si O O O O O Si O Si Si Si O O Si Si O O O O O O Si O O O O O Si O Si Si O Si O O O O Hf O Hf Hf Hf O O O O O O Hf Hf Hf O O O Hf Hf Hf O O O O O Hf O O O O Hf Hf O O Hf O Hf O O O Hf Hf O O O Hf Hf O O Hf O Hf Hf O Hf O Hf O O O O O O O O O O O O O Nb O Be O Be O O O O Nb O Nb O O O O O Nb Be O Be Nb O O O O O O Nb Be Be O", "tags": "000111010100000011001001000110110001111011011111100000000101101100010110222122122112112112122112112122221111222212121212121111222122111111112222111111111111111111111111111111111", "positions_angstrom": [[7.484, 8.54, 6.364], [7.099, 0.85, 6.352], [1.597, 6.34, 6.022], [4.019, 1.695, 13.363], [4.563, 3.962, 12.053], [9.647, 0.536, 11.966], [4.735, 9.194, 9.03], [1.523, 7.847, 11.194], [6.748, 2.186, 5.486], [8.136, 8.961, 11.639], [2.865, 2.581, 6.489], [6.34, 3.605, 7.597], [8.898, 7.745, 6.411], [1.711, 3.65, 6.052], [1.023, 4.974, 6.663], [5.766, 0.5, 7.252], [2.447, 7.744, 12.53], [9.963, 2.059, 13.855], [5.43, 6.338, 6.128], [4.28, 2.982, 5.849], [7.943, 2.636, 10.369], [6.027, 9.98, 8.503], [9.657, 0.68, 8.183], [0.04, 2.785, 11.385], [5.428, 6.012, 7.743], [2.886, 7.628, 7.978], [1.308, 4.886, 8.265], [4.096, 7.672, 12.472], [1.193, 6.37, 10.589], [9.919, 5.189, 6.471], [6.819, 0.281, 9.645], [5.043, 8.971, 12.264], [6.574, 5.019, 8.379], [10.076, 2.051, 8.977], [5.82, 3.424, 6.056], [3.773, 4.502, 9.702], [6.59, 1.695, 10.399], [1.88, 2.995, 12.992], [3.736, 5.914, 14.868], [6.456, 7.503, 5.698], [3.032, 2.233, 10.81], [9.761, 4.619, 9.824], [7.07, 8.876, 7.912], [0.191, 8.707, 11.271], [4.828, 5.052, 10.821], [6.261, 5.012, 9.996], [0.506, 1.797, 12.579], [3.433, 2.791, 12.297], [9.459, 9.711, 11.004], [3.097, 2.569, 8.088], [2.08, 8.963, 5.892], [1.762, 10.338, 6.723], [2.645, 7.499, 6.374], [8.332, 1.097, 7.372], [2.472, 10.2, 8.166], [7.482, 9.965, 5.552], [10.321, 6.966, 8.422], [2.552, 8.721, 10.327], [4.007, 6.961, 5.684], [0.405, 5.7, 9.345], [2.856, 6.667, 16.062], [2.395, 1.121, 5.968], [9.478, 10.094, 9.413], [5.313, 2.357, 9.642], [0.201, 0.15, 7.052], [9.241, 6.435, 7.301], [7.943, 5.784, 7.992], [9.532, 3.023, 10.144], [3.154, 8.936, 8.9], [4.467, 6.517, 11.394], [3.783, 2.883, 9.499], [5.884, 4.93, 5.4], [5.86, 3.924, 22.366], [5.862, 7.425, 22.359], [8.387, 0.431, 22.56], [5.636, 0.087, 13.345], [8.384, 7.429, 22.557], [4.603, 0.424, 23.943], [7.087, 0.495, 19.869], [9.853, 3.927, 23.955], [3.133, 7.421, 22.55], [0.943, 0.824, 18.237], [1.721, 2.149, 20.662], [0.613, 0.437, 22.362], [3.124, 9.236, 17.731], [1.755, 5.768, 20.712], [4.605, 3.922, 23.949], [1.636, 2.162, 16.82], [0.43, 7.412, 20.111], [5.893, 2.176, 24.323], [5.961, 4.844, 18.37], [0.609, 3.924, 22.372], [9.853, 7.428, 23.944], [3.507, 8.736, 15.782], [1.106, 5.496, 17.092], [3.454, 2.17, 24.378], [9.082, 6.776, 19.752], [4.133, 3.525, 20.08], [0.645, 9.179, 24.306], [6.068, 1.952, 18.685], [2.022, 9.175, 22.839], [0.611, 7.423, 22.362], [3.137, 0.427, 22.553], [3.454, 9.172, 24.364], [5.431, 10.308, 16.404], [9.552, -0.042, 17.812], [6.013, 3.759, 20.173], [1.512, 0.527, 12.993], [8.704, 5.682, 24.377], [9.857, 0.428, 23.947], [5.864, 0.434, 22.364], [2.018, 2.174, 22.852], [7.316, 9.15, 20.694], [5.893, 9.175, 24.311], [3.18, 5.264, 18.216], [7.269, 5.677, 22.848], [0.584, 0.516, 20.242], [8.385, 3.928, 22.569], [0.203, 6.313, 15.415], [3.455, 5.677, 24.375], [6.97, 7.318, 20.004], [7.272, 9.179, 22.847], [9.653, 7.482, 13.318], [9.313, 8.843, 16.64], [7.066, 8.61, 16.447], [7.185, 2.261, 20.799], [4.602, 7.422, 23.938], [2.017, 5.672, 22.851], [8.706, 9.178, 24.375], [2.262, 4.004, 19.934], [0.644, 5.679, 24.323], [7.269, 2.178, 22.854], [1.139, 7.004, 18.37], [4.886, 7.393, 19.337], [7.522, 10.173, 17.966], [10.332, 9.241, 19.428], [6.936, 5.509, 20.742], [3.843, 10.033, 14.338], [9.153, 0.911, 19.667], [7.386, 7.256, 18.024], [8.706, 2.177, 24.382], [5.893, 5.676, 24.315], [0.645, 2.174, 24.326], [3.134, 3.923, 22.566], [1.176, 3.723, 18.26], [3.736, 8.94, 19.42], [1.497, 8.845, 15.135], [0.959, 10.341, 14.43], [5.204, 7.724, 16.637], [9.091, 0.539, 13.489], [6.753, 9.054, 14.392], [8.147, 7.122, 15.288], [9.48, 5.544, 17.311], [6.169, 1.254, 11.878], [7.739, 7.776, 13.17], [9.478, 1.659, 16.574], [4.759, 5.917, 17.542], [2.137, 9.208, 20.569], [6.931, 6.368, 12.641], [4.335, 7.244, 14.088], [3.637, 2.18, 17.025], [7.666, 1.02, 14.056], [10.205, 8.095, 14.997], [1.868, 3.99, 14.219], [1.829, 0.891, 15.329], [8.762, 6.462, 18.248], [5.399, 1.571, 16.993], [1.397, 3.82, 15.677], [4.866, 5.157, 15.776], [8.642, 4.268, 15.123], [2.889, 5.035, 13.902], [4.959, 10.203, 19.674], [6.626, 2.453, 15.941], [8.49, 2.462, 15.164], [9.046, 5.699, 15.757], [2.849, 0.757, 13.982], [9.913, 9.982, 14.337]]}, "run_times": ["melt and quench of 2 cells with the learned potential PET-MAD, 64 runs (177 atoms): 2,100 to 5,420 s each on 4 vCPUs (AMD EPYC, Intel Xeon).", "r²SCAN relaxation, 127 runs (177 atoms): 115 to 738 s each on 16 vCPUs (AMD EPYC, Intel Xeon).", "HSE06 single point, 4 runs (177 atoms): 435 to 541 s each on 16 vCPUs (AMD EPYC)."]}